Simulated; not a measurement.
{"formula": "LiMn2Cr3O8", "space_group": "R3m", "property": "refractive index and optical absorption", "method": {"name": "r²SCAN+U by independent particles, moved to HSE06's gap, without excitons, local fields, phonons or spin–orbit coupling", "program": "dft", "known_error": "We have no test on magnets, and in our tests on 54 other crystals with direct gaps over 1.2 eV, it missed the refractive index measured below the gap by 3% on average."}, "notes": ["The onsets share the error of HSE06's gap. In our tests on 44 magnetic insulators of 3d metals, HSE06 missed the measured gap, mostly an edge of absorption, by 0.7 eV on average, and was usually too wide.", "Coordinates of k are in the reciprocal axes of the conventional cell.", "The remaining notes are on the crystal's structure and ground state.", "In our tests on oxides, the gap in r²SCAN with a U missed measured ones by 0.5 eV on average, and was about as often too wide as too narrow.", "r²SCAN+U can choose the wrong magnetic order, or give one to a crystal that really has none."], "caution": "Some of these results are doubtful; see the notes after them.", "values": {"refractive_index_at_long_wavelengths": 2.18, "electronic_permittivity": 4.73, "refractive_index_at_589_nm": 2.29, "refractive_index_at_589_nm_by_polarisation": {"across c": 2.25, "along c": 2.35}, "birefringence_at_long_wavelengths": 0.073, "birefringence_at_589_nm": 0.101, "abbe_number": null, "onset_of_direct_absorption_at_1_per_μm_eV": 2.66, "onset_above_band_gap_eV": 0.33, "onset_of_direct_absorption_at_10_per_μm_eV": 3.33, "direct_absorption_at_589_nm_per_μm": 0, "efficiency_of_an_ideal_solar_cell_0.5_μm_thick_by_direct_absorption_percent": 9.5}, "structure": {"cell": {"a": 5.925, "c": 14.341}, "sites": [["Li", "3a", 0, 0, 0], ["Mn", "3a", 0, 0, 0.2558], ["Mn", "3a", 0, 0, 0.6314], ["Cr", "9b", 0.1684, 0.8316, 0.4628], ["O", "3a", 0, 0, 0.3944], ["O", "3a", 0, 0, 0.866], ["O", "9b", 0.1462, 0.8538, 0.7135], ["O", "9b", 0.1877, 0.8123, 0.2116]], "relaxed_in": "r²SCAN+U (U = 1.7 eV on Mn and 1 eV on Cr)", "starting_structure": "a calculated one from the Alexandria database"}, "ground_state": {"method": "r²SCAN+U", "program": "dft", "energy_above_hull_meV_per_atom": 7, "magnetic_order": "ferrimagnetic"}, "notes_on_the_results": {"notes": ["Every transition is moved up by 1.26 eV, which makes the least direct gap 2.38 eV, as in HSE06. The band gap in HSE06 is 2.33 eV, and without a phonon or the flip of a spin nothing is absorbed between the two.", "The transition across r²SCAN+U's least direct gap, at the zone-boundary point k = (0, 0.5, 1), is weak: its Kane energy 2|p|²/m is 0.01 eV, as a mean over polarisations (0.02 across c and 0.00 along c). The first transition at that point whose mean Kane energy is 1 eV or more lies 2.22 eV higher.", "The polarisations' onsets lie close together: their spread, from where one reaches 1 per μm to where all do, is 0.02 eV.", "Up to 9 eV, the mean ε₂, smoothed by 0.1 eV, has peaks of 1.8 at 3.6 eV and 6.9 at 7.5 eV.", "The mean index rises by 0.1413 from 656 to 486 nm, for an Abbe number of 9.1, which doesn't count, since the crystal absorbs at or near those wavelengths.", "Sunlight (AM1.5G) offers 8.5 mA/cm² above the band gap of 2.33 eV, of which a film 500 nm thick on a mirror, with no reflection at its front, absorbs 5.1. With only the radiative loss of a perfect absorber with that gap, a film's efficiency would be 9.5%. That is as uncertain as the absorption near the edge.", "The shift exceeds the gap that it corrects, so the strength of the absorption near the edge is uncertain. Where that absorption is strong, the index is uncertain too, even at long wavelengths. In a magnet one shift for all transitions is crude, and those within an ion's own shell, which colour many such crystals, are missing."]}, "run_times": {"this_property": ["HSE06 single point (14 atoms, 4×4×4 k-mesh, spin-polarised): 24 s on 16 vCPUs (Intel Xeon).", "r²SCAN+U single point with independent-particle optics (14 atoms, 7×7×7 k-mesh, 126 bands, k·p interpolation between the k-points, spin-polarised): 3.7 min on 4 vCPUs (Intel Xeon).", "r²SCAN+U single point with independent-particle optics (14 atoms, 7×7×7 k-mesh, 1 k-point for the optics, 43 empty bands, spin-polarised): 22 s on 16 vCPUs (AMD EPYC).", "Together these used 27 vCPU-minutes."]}}